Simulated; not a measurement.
{"series": "Ions by the loss of NiPr2 from MCl2(NiPr2), in the gas", "what_changes": "the central atom, M", "about": "These values are gathered from the members' own records, and the series may have further members that aren't given here. A pair of members is compared in the methods that have both. The methods disagree on it if two put it in opposite orders, each by more than any stated margin, and it's otherwise too close to tell if one is within that margin. Signs are counted likewise. A percentage is null where the mean size is within the margin. Agreement between methods doesn't show that they're right.", "quantities": [{"quantity": "the threshold at 0 K of dissociative attachment, with the electron on what is lost, in eV", "methods_and_checks": ["A threshold is the least energy that an electron has to bring for the parts at rest, with no barrier or resonance calculated, and a negative one means that the step gives out energy. Single points in PySCF, in a triple-zeta basis with diffuse functions (quadruple zeta for CCSD(T)), on ωB97X-D3(BJ) structures, with a shared spin–orbit shift and, unless the value is vertical, zero-point energy. A member may never have been made. Each ion has the lowest form that any start reached. Other isomers weren't searched for, and may lie lower. Thresholds of attachment aren't checked against measurements."], "members": [{"member": "e⁻ + ScCl2(NiPr2) → ScCl2 + NiPr2⁻", "note": "ScCl2(NiPr2) has 2 further Sc–C contacts at a bonding distance (2.78, 2.79 Å).", "ωB97M-V": 3.21, "PBE0-D3(BJ)": 3.37, "r²SCAN-D4": 3.26, "B2GP-PLYP-D3(BJ)": 3.54}, {"member": "e⁻ + YCl2(NiPr2) → YCl2 + NiPr2⁻", "note": "YCl2(NiPr2) has 2 further Y–C contacts at a bonding distance (2.89 Å).", "ωB97M-V": 3.23, "PBE0-D3(BJ)": 3.17, "r²SCAN-D4": 3.08, "B2GP-PLYP-D3(BJ)": 3.25}, {"member": "e⁻ + LaCl2(NiPr2) → LaCl2 + NiPr2⁻", "note": "LaCl2(NiPr2) has 2 further La–C contacts at a bonding distance (3.07 Å).", "ωB97M-V": 3.15, "PBE0-D3(BJ)": 3.02, "r²SCAN-D4": 2.87, "B2GP-PLYP-D3(BJ)": 3.14}, {"member": "e⁻ + BCl2(NiPr2) → BCl2 + NiPr2⁻", "ωB97M-V": 4.56, "PBE0-D3(BJ)": 4.41, "r²SCAN-D4": 4.13, "B2GP-PLYP-D3(BJ)": 4.47}, {"member": "e⁻ + AlCl2(NiPr2) → AlCl2 + NiPr2⁻", "ωB97M-V": 3.27, "PBE0-D3(BJ)": 3.09, "r²SCAN-D4": 2.96, "B2GP-PLYP-D3(BJ)": 3.23}, {"member": "e⁻ + GaCl2(NiPr2) → GaCl2 + NiPr2⁻", "ωB97M-V": 2.4, "PBE0-D3(BJ)": 2.36, "r²SCAN-D4": 2.22, "B2GP-PLYP-D3(BJ)": 2.53}, {"member": "e⁻ + InCl2(NiPr2) → InCl2 + NiPr2⁻", "ωB97M-V": 1.72, "PBE0-D3(BJ)": 1.64, "r²SCAN-D4": 1.48, "B2GP-PLYP-D3(BJ)": 1.77}, {"member": "e⁻ + SiCl2(NiPr2) → SiCl2 + NiPr2⁻", "ωB97M-V": 1.3, "PBE0-D3(BJ)": 1.62, "r²SCAN-D4": 1.57, "B2GP-PLYP-D3(BJ)": 1.53}, {"member": "e⁻ + PCl2(NiPr2) → PCl2 + NiPr2⁻", "ωB97M-V": 2.4, "PBE0-D3(BJ)": 2.32, "r²SCAN-D4": 2.11, "B2GP-PLYP-D3(BJ)": 2.36}, {"member": "e⁻ + AsCl2(NiPr2) → AsCl2 + NiPr2⁻", "ωB97M-V": 1.8, "PBE0-D3(BJ)": 1.81, "r²SCAN-D4": 1.63, "B2GP-PLYP-D3(BJ)": 1.87}, {"member": "e⁻ + SbCl2(NiPr2) → SbCl2 + NiPr2⁻", "ωB97M-V": 1.66, "PBE0-D3(BJ)": 1.67, "r²SCAN-D4": 1.51, "B2GP-PLYP-D3(BJ)": 1.74}], "agreement": {"margin": 0.05, "all methods": {"on_each_member's_sign": {"agree": 11, "disagree": 0}, "on_each_pair's_order": {"agree": 48, "disagree": 3, "too_close_to_tell": 4}}, "PBE0-D3(BJ) against ωB97M-V": {"on_each_member's_sign": {"agree": 11, "disagree": 0}, "on_each_pair's_order": {"agree": 48, "disagree": 1, "too_close_to_tell": 6}, "mean_difference": -0.02, "mean_absolute_difference_as_percent_of_the_mean_size": 4.3, "mean_absolute_difference_in_changes_between_members_as_percent_of_their_mean_size": 14.2}, "r²SCAN-D4 against ωB97M-V": {"on_each_member's_sign": {"agree": 11, "disagree": 0}, "on_each_pair's_order": {"agree": 48, "disagree": 3, "too_close_to_tell": 4}, "mean_difference": -0.171, "mean_absolute_difference_as_percent_of_the_mean_size": 8.8, "mean_absolute_difference_in_changes_between_members_as_percent_of_their_mean_size": 18.5}, "B2GP-PLYP-D3(BJ) against ωB97M-V": {"on_each_member's_sign": {"agree": 11, "disagree": 0}, "on_each_pair's_order": {"agree": 50, "disagree": 1, "too_close_to_tell": 4}, "mean_difference": 0.0664, "mean_absolute_difference_as_percent_of_the_mean_size": 3.8, "mean_absolute_difference_in_changes_between_members_as_percent_of_their_mean_size": 12.7}}}, {"quantity": "the threshold at 0 K of dissociative ionisation, in eV", "methods_and_checks": ["A threshold is the least energy that an electron has to bring for the parts at rest, with no barrier or resonance calculated, and a negative one means that the step gives out energy. Single points in PySCF, in a triple-zeta basis with diffuse functions (quadruple zeta for CCSD(T)), on ωB97X-D3(BJ) structures, with a shared spin–orbit shift and, unless the value is vertical, zero-point energy. A member may never have been made. Each ion has the lowest form that any start reached. Other isomers weren't searched for, and may lie lower. The check that follows covers only the members that are marked as within it. On 16 measured thresholds of dissociative ionisation (of halomethanes, three hydrides and three carbonyls), ωB97M-V is off by a mean of 0.25 eV (2.1%), which passes the limit of 3% that was set beforehand, as do its trends."], "members": [{"member": "e⁻ + ScCl2(NiPr2) → ScCl2⁺ + NiPr2 + 2 e⁻", "note": "ScCl2(NiPr2) has 2 further Sc–C contacts at a bonding distance (2.78, 2.79 Å).", "ωB97M-V": 11.12, "PBE0-D3(BJ)": 11.02, "r²SCAN-D4": 10.86, "B2GP-PLYP-D3(BJ)": 11.29}, {"member": "e⁻ + YCl2(NiPr2) → YCl2⁺ + NiPr2 + 2 e⁻", "note": "YCl2(NiPr2) has 2 further Y–C contacts at a bonding distance (2.89 Å).", "ωB97M-V": 10.53, "PBE0-D3(BJ)": 10.38, "r²SCAN-D4": 10.26, "B2GP-PLYP-D3(BJ)": 10.62}, {"member": "e⁻ + LaCl2(NiPr2) → LaCl2⁺ + NiPr2 + 2 e⁻", "note": "LaCl2(NiPr2) has 2 further La–C contacts at a bonding distance (3.07 Å).", "ωB97M-V": 9.74, "PBE0-D3(BJ)": 9.59, "r²SCAN-D4": 9.46, "B2GP-PLYP-D3(BJ)": 9.83}, {"member": "e⁻ + BCl2(NiPr2) → BCl2⁺ + NiPr2 + 2 e⁻", "ωB97M-V": 12.5, "PBE0-D3(BJ)": 12.48, "r²SCAN-D4": 12.26, "B2GP-PLYP-D3(BJ)": 12.51}, {"member": "e⁻ + AlCl2(NiPr2) → AlCl2⁺ + NiPr2 + 2 e⁻", "ωB97M-V": 11.74, "PBE0-D3(BJ)": 11.67, "r²SCAN-D4": 11.57, "B2GP-PLYP-D3(BJ)": 11.78}, {"member": "e⁻ + GaCl2(NiPr2) → GaCl2⁺ + NiPr2 + 2 e⁻", "ωB97M-V": 11.26, "PBE0-D3(BJ)": 11.18, "r²SCAN-D4": 11.15, "B2GP-PLYP-D3(BJ)": 11.37}, {"member": "e⁻ + InCl2(NiPr2) → InCl2⁺ + NiPr2 + 2 e⁻", "ωB97M-V": 10.55, "PBE0-D3(BJ)": 10.42, "r²SCAN-D4": 10.38, "B2GP-PLYP-D3(BJ)": 10.64}, {"member": "e⁻ + SiCl2(NiPr2) → SiCl2⁺ + NiPr2 + 2 e⁻", "ωB97M-V": 11.67, "PBE0-D3(BJ)": 11.71, "r²SCAN-D4": 11.55, "B2GP-PLYP-D3(BJ)": 11.77}, {"member": "e⁻ + PCl2(NiPr2) → PCl2⁺ + NiPr2 + 2 e⁻", "ωB97M-V": 11.64, "PBE0-D3(BJ)": 11.65, "r²SCAN-D4": 11.45, "B2GP-PLYP-D3(BJ)": 11.7}, {"member": "e⁻ + AsCl2(NiPr2) → AsCl2⁺ + NiPr2 + 2 e⁻", "ωB97M-V": 11.15, "PBE0-D3(BJ)": 11.11, "r²SCAN-D4": 10.95, "B2GP-PLYP-D3(BJ)": 11.21}, {"member": "e⁻ + SbCl2(NiPr2) → SbCl2⁺ + NiPr2 + 2 e⁻", "ωB97M-V": 10.73, "PBE0-D3(BJ)": 10.64, "r²SCAN-D4": 10.49, "B2GP-PLYP-D3(BJ)": 10.75}], "agreement": {"margin": 0.05, "all methods": {"on_each_member's_sign": {"agree": 11, "disagree": 0}, "on_each_pair's_order": {"agree": 50, "disagree": 1, "too_close_to_tell": 4}}, "PBE0-D3(BJ) against ωB97M-V": {"on_each_member's_sign": {"agree": 11, "disagree": 0}, "on_each_pair's_order": {"agree": 50, "disagree": 0, "too_close_to_tell": 5}, "mean_difference": -0.0709, "mean_absolute_difference_as_percent_of_the_mean_size": 0.7, "mean_absolute_difference_in_changes_between_members_as_percent_of_their_mean_size": 8.6}, "r²SCAN-D4 against ωB97M-V": {"on_each_member's_sign": {"agree": 11, "disagree": 0}, "on_each_pair's_order": {"agree": 51, "disagree": 0, "too_close_to_tell": 4}, "mean_difference": -0.205, "mean_absolute_difference_as_percent_of_the_mean_size": 1.8, "mean_absolute_difference_in_changes_between_members_as_percent_of_their_mean_size": 8.0}, "B2GP-PLYP-D3(BJ) against ωB97M-V": {"on_each_member's_sign": {"agree": 11, "disagree": 0}, "on_each_pair's_order": {"agree": 51, "disagree": 0, "too_close_to_tell": 4}, "mean_difference": 0.0764, "mean_absolute_difference_as_percent_of_the_mean_size": 0.7, "mean_absolute_difference_in_changes_between_members_as_percent_of_their_mean_size": 6.0}}}, {"quantity": "the threshold at 0 K of dissociative attachment, with the electron on what remains, in eV", "methods_and_checks": ["A threshold is the least energy that an electron has to bring for the parts at rest, with no barrier or resonance calculated, and a negative one means that the step gives out energy. Single points in PySCF, in a triple-zeta basis with diffuse functions (quadruple zeta for CCSD(T)), on ωB97X-D3(BJ) structures, with a shared spin–orbit shift and, unless the value is vertical, zero-point energy. A member may never have been made. Each ion has the lowest form that any start reached. Other isomers weren't searched for, and may lie lower. Thresholds of attachment aren't checked against measurements."], "members": [{"member": "e⁻ + ScCl2(NiPr2) → ScCl2⁻ + NiPr2", "note": "ScCl2(NiPr2) has 2 further Sc–C contacts at a bonding distance (2.78, 2.79 Å).", "ωB97M-V": 2.38, "PBE0-D3(BJ)": 2.51, "r²SCAN-D4": 2.48, "B2GP-PLYP-D3(BJ)": 2.65}, {"member": "e⁻ + YCl2(NiPr2) → YCl2⁻ + NiPr2", "note": "YCl2(NiPr2) has 2 further Y–C contacts at a bonding distance (2.89 Å).", "ωB97M-V": 2.38, "PBE0-D3(BJ)": 2.44, "r²SCAN-D4": 2.55, "B2GP-PLYP-D3(BJ)": 2.46}, {"member": "e⁻ + LaCl2(NiPr2) → LaCl2⁻ + NiPr2", "note": "LaCl2(NiPr2) has 2 further La–C contacts at a bonding distance (3.07 Å).", "ωB97M-V": 2.6, "PBE0-D3(BJ)": 2.54, "r²SCAN-D4": 2.33, "B2GP-PLYP-D3(BJ)": 2.61}, {"member": "e⁻ + BCl2(NiPr2) → BCl2⁻ + NiPr2", "ωB97M-V": 3.87, "PBE0-D3(BJ)": 3.88, "r²SCAN-D4": 3.7, "B2GP-PLYP-D3(BJ)": 3.98}, {"member": "e⁻ + AlCl2(NiPr2) → AlCl2⁻ + NiPr2", "ωB97M-V": 1.58, "PBE0-D3(BJ)": 1.5, "r²SCAN-D4": 1.52, "B2GP-PLYP-D3(BJ)": 1.72}, {"member": "e⁻ + GaCl2(NiPr2) → GaCl2⁻ + NiPr2", "ωB97M-V": 0.03, "PBE0-D3(BJ)": 0.02, "r²SCAN-D4": -0.07, "B2GP-PLYP-D3(BJ)": 0.24}, {"member": "e⁻ + InCl2(NiPr2) → InCl2⁻ + NiPr2", "ωB97M-V": -0.85, "PBE0-D3(BJ)": -0.94, "r²SCAN-D4": -1.06, "B2GP-PLYP-D3(BJ)": -0.84}, {"member": "e⁻ + SiCl2(NiPr2) → SiCl2⁻ + NiPr2", "ωB97M-V": 0.96, "PBE0-D3(BJ)": 0.95, "r²SCAN-D4": 0.88, "B2GP-PLYP-D3(BJ)": 1.1}, {"member": "e⁻ + PCl2(NiPr2) → PCl2⁻ + NiPr2", "ωB97M-V": 1.52, "PBE0-D3(BJ)": 1.47, "r²SCAN-D4": 1.34, "B2GP-PLYP-D3(BJ)": 1.57}, {"member": "e⁻ + AsCl2(NiPr2) → AsCl2⁻ + NiPr2", "note": "The methods disagree on the spin of AsCl2⁻: the triplet is lower in r²SCAN-D4, by up to 0.04 eV. The relaxed AsCl2⁻ is taken as the singlet in every method.", "ωB97M-V": 0.78, "PBE0-D3(BJ)": 0.78, "r²SCAN-D4": 0.68, "B2GP-PLYP-D3(BJ)": 0.9}, {"member": "e⁻ + SbCl2(NiPr2) → SbCl2⁻ + NiPr2", "note": "The methods disagree on the spin of SbCl2⁻: the triplet is lower in PBE0-D3(BJ) and r²SCAN-D4, by up to 0.10 eV. The relaxed SbCl2⁻ is taken as the singlet in every method.", "ωB97M-V": 0.51, "PBE0-D3(BJ)": 0.52, "r²SCAN-D4": 0.43, "B2GP-PLYP-D3(BJ)": 0.65}], "agreement": {"margin": 0.05, "all methods": {"on_each_member's_sign": {"agree": 10, "disagree": 1}, "on_each_pair's_order": {"agree": 51, "disagree": 3, "too_close_to_tell": 1}}, "PBE0-D3(BJ) against ωB97M-V": {"on_each_member's_sign": {"agree": 10, "disagree": 0, "too_close_to_tell": 1}, "on_each_pair's_order": {"agree": 52, "disagree": 0, "too_close_to_tell": 3}, "mean_difference": -0.00818, "mean_absolute_difference_as_percent_of_the_mean_size": 2.9, "mean_absolute_difference_in_changes_between_members_as_percent_of_their_mean_size": 4.6}, "r²SCAN-D4 against ωB97M-V": {"on_each_member's_sign": {"agree": 10, "disagree": 0, "too_close_to_tell": 1}, "on_each_pair's_order": {"agree": 52, "disagree": 2, "too_close_to_tell": 1}, "mean_difference": -0.0891, "mean_absolute_difference_as_percent_of_the_mean_size": 8.7, "mean_absolute_difference_in_changes_between_members_as_percent_of_their_mean_size": 9.2}, "B2GP-PLYP-D3(BJ) against ωB97M-V": {"on_each_member's_sign": {"agree": 10, "disagree": 0, "too_close_to_tell": 1}, "on_each_pair's_order": {"agree": 53, "disagree": 0, "too_close_to_tell": 2}, "mean_difference": 0.116, "mean_absolute_difference_as_percent_of_the_mean_size": 7.3, "mean_absolute_difference_in_changes_between_members_as_percent_of_their_mean_size": 5.8}}}]}